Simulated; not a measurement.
{"formula": "Er2CdS4", "space_group": "Fd-3m", "property": "an insulator's quasiparticle gap, as photoemission measures it", "method": {"name": "G₀W₀, starting from the crystal as relaxed in r²SCAN", "program": "dft", "settings": {"start": "HSE06"}, "as_run": ["G₀W₀ from HSE06, by the DFT code, on the structure that r²SCAN relaxed in the DFT code, with the screening's full dependence on frequency and without spin–orbit coupling or phonons."], "by_quantity": ["band gap, least direct gap: G₀W₀ from HSE06"], "in_general": "One step of many-body perturbation theory corrects a starting functional's band edges for screened exchange and correlation. Excitons, phonons and spin–orbit coupling, which usually lower absorption edges, are left out. Started from r²SCAN it averaged 0.1 eV above 24 simple solids' measured gaps, and started from HSE06 0.3, scattering by 0.2. From r²SCAN, shallow filled d levels left gaps too narrow, by 1.4 eV in CuCl and 0.5 in ZnO, probably partly because our basis is incomplete. The DFT code calculates the quasiparticle levels. Our own scripts extrapolate them in plane waves and k-points, interpolate the corrections onto the crystal's denser bands, and for heavy atoms may estimate spin–orbit coupling from its effect in r²SCAN.", "caveats": ["Our PAW files hold the 4f electrons of Er in the core, as those of a trivalent ion, so its 4f moments and levels are left out unless a method treats that shell by name."]}, "notes": ["G₀W₀ from HSE06, by the DFT code, on the structure that r²SCAN relaxed in the DFT code, with the screening's full dependence on frequency and without spin–orbit coupling or phonons.", "The 4f electrons of Er are held in the core, so this is the gap between the other bands, and any 4f level inside it is missed. There is no harder PAW file with that core, so every run has the usual one for Er."], "values": {"band_gap_by_G₀W₀_from_HSE06_in_eV": 2.96, "least_direct_gap_by_G₀W₀_from_HSE06_in_eV": 2.96, "excess_of_the_least_direct_gap_over_the_band_gap_by_G₀W₀_from_HSE06_in_eV": 0}, "structure": {"origin_choice": 2, "cell": {"a": 11.155}, "sites": [["Er", "16c", 0, 0, 0], ["Cd", "8b", 0.375, 0.375, 0.375], ["S", "32e", 0.2425, 0.2425, 0.2425]], "relaxed_in": "r²SCAN", "starting_structure": "a measured one from the Crystallography Open Database"}, "notes_on_the_results": {"notes": ["Band gap by G₀W₀: 2.96 eV, direct, at Γ.", "In HSE06, G₀W₀'s two edge states lie 2.11 eV apart. With bare exact exchange in place of HSE06's exchange and correlation they would lie 8.3 eV apart, so screening takes back 5.3 eV. The quasiparticles' weights Z are 0.79 at the top and 0.82 at the bottom.", "Convergence: 16 k-points, with the screening and the empty bands cut off at 100 eV, give an unconverged 2.71 eV. Extrapolating the mesh, from 8 and 16 points, changes that by +0.05 eV. Extrapolating the basis, by runs with harder PAW files and cutoffs of up to 260 eV on a coarser mesh, from r²SCAN, and by a remainder that is fitted to higher cutoffs in small cells, changes it by +0.20 eV. The numerical error is about ±0.07 eV, mostly from the basis."], "on_the_method": {"caveats": ["The numerical error is about ±0.07 eV, mostly from the basis."], "uncertainty_of_the_calculation": {"band gap": "0.07 eV"}}}, "run_times": {"this_calculation": ["G₀W₀@HSE06 quasiparticle energies with their ground state, 2 runs (14 atoms, 854 bands, 100 eV screening cutoff): 4.4 min (2×2×2 k-mesh) and 5.8 min (16 k-points) on 4 vCPUs (Intel Xeon).", "G₀W₀@r²SCAN quasiparticle energies with their ground state, 3 runs (14 atoms, 1 k-point): from 25 s (854 bands, 100 eV screening cutoff) to 46 s (1,736 bands, 165 eV screening cutoff) on 4 vCPUs (Intel Xeon), summing to 98 s.", "G₀W₀@r²SCAN quasiparticle energies with their ground state (14 atoms, 1 k-point, 3,369 bands, 260 eV screening cutoff): 17 s on 16 vCPUs (AMD EPYC).", "r²SCAN single point with band energies (14 atoms, 3×3×3 k-mesh, bands at 1 k-point): 8 s on 4 vCPUs (Intel Xeon).", "Together these used 53 vCPU-minutes."]}}